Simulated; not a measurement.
{"formula": "LaTiGe", "space_group": "I4/mmm", "property": "Bader charges", "method": {"name": "r²SCAN, with Bader's analysis of the density", "program": "our DFT code", "known_error": "In our tests on over 100 crystals, our DFT code's and VASP's mean charges of an element differed by 0.01 e in the median, and by about 0.3 e at most, in perchlorates, where our DFT code's match a calculation with all the electrons."}, "notes": ["A Bader charge is not an oxidation state: in a salt it's usually smaller, and in an alloy it also counts how the atoms share the space.", "Our own script averages the atoms' charges, and gives any maximum of the density on a bond between two like atoms of a non-metal or metalloid to those atoms.", "Electrons between the atoms, as in an electride, count as an atom's unless the density has a maximum there.", "The remaining notes are on the crystal's structure and ground state.", "r²SCAN can give a metal moments that are too large, or that the real one lacks, and can choose the wrong order."], "values": {"mean_charges_e": {"La": 1.18, "Ti": 0.78, "Ge": -1.96}, "mean_basin_volumes_Å3": {"La": 26.1, "Ti": 15.7, "Ge": 30.1}}, "structure": {"cell": {"a": 4.19, "c": 16.373}, "sites": [["La", "4e", 0, 0, 0.1733], ["Ti", "4c", 0, 0.5, 0], ["Ge", "4e", 0, 0, 0.388]], "relaxed_in": "r²SCAN", "starting_structure": "a calculated one from the Alexandria database"}, "ground_state": {"method": "r²SCAN", "program": "our DFT code", "energy_above_hull_meV_per_atom": 10, "magnetic_order": "ferromagnetic"}, "run_times": {"this_property": ["Our DFT code, r²SCAN single point with Bader charges (6 atoms, 576 k-points, spin-polarised): 48 s on 4 vCPUs (AMD EPYC)."]}}